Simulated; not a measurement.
{"material": "CuZn(110) on SrVO₃(110) (cubic perovskite structure)", "family": "metal films on metallic oxides", "design": {"metal": "CuZn(110)", "substrate": "SrVO3(110)"}, "interface": "CuZn(110) on SrVO₃(110) (cubic perovskite structure)", "metal_structure": "caesium chloride", "model": "A clean film on a clean face, at 0 K. It is strained to a common cell with at least six of its atoms to a layer, and never to a smaller one or a multiple of that, even where the two lattices match, so it usually meets the face at many different sites. The work of adhesion is the work to part them, or twice the metal's surface energy if that is less. The contact angle follows from it by the Young–Dupré equation.", "method": "r²SCAN+rVV10 with PAW at 450 eV, in the DFT code. The learned potential PET-MAD searched for the face's reconstruction and the film's placing, and DFT relaxed the lowest that it found, with the ceramic's lower half held and the film's outer layers rigid. There is no dipole correction. Each material's crystal and surface energy, and an insulator's band edges, were calculated once beforehand, and aren't among this design's timed runs.", "check_against_measurements": {"summary": "No measurement of wetting was found for these crystals, so the values are unchecked. On insulating oxides and halides, the same method's changes were 0.73 J/m² off, against 0.84 for predicting none.", "properties": {}}, "warnings": ["This face is polar, so half of its outermost plane was moved to the slab's other side. A real one may be compensated otherwise.", "The film is perfectly ordered, and none of its elements is let gather at a face. Its contact angle is only formal."], "caution": "Some of these results are doubtful; see the notes after them.", "work_of_adhesion_J_per_m2": 0.8, "work_to_part_J_per_m2": 0.8, "work_to_part_before_sides_relax_J_per_m2": 0.98, "work_to_part_by_PET_MAD_J_per_m2": 0.47, "given_back_as_sides_relax_J_per_m2": {"film": 0.08, "ceramic": 0.11}, "contact_angle_degrees": 120, "metal_surface_energy_J_per_m2": 1.61, "ceramic_surface_energy_mean_of_both_faces_J_per_m2": 1.66, "first_layer_above_highest_ceramic_atom_angstrom": 2.04, "first_layer_to_nearest_ceramic_atom": {"Cu–O": {"least_angstrom": 1.98, "mean_angstrom": 2.87, "film_atoms": 11, "film_atoms_near_the_least": 2, "near_means_within_angstrom": 0.35}, "Cu–V": {"least_angstrom": 3.29, "mean_angstrom": 3.91, "film_atoms": 11, "film_atoms_near_the_least": 3, "near_means_within_angstrom": 0.35}, "Cu–Sr": {"least_angstrom": 3.47, "mean_angstrom": 3.84, "film_atoms": 11, "film_atoms_near_the_least": 7, "near_means_within_angstrom": 0.35}, "Zn–O": {"least_angstrom": 2.0, "mean_angstrom": 2.7, "film_atoms": 11, "film_atoms_near_the_least": 4, "near_means_within_angstrom": 0.35}, "Zn–V": {"least_angstrom": 3.06, "mean_angstrom": 3.72, "film_atoms": 11, "film_atoms_near_the_least": 3, "near_means_within_angstrom": 0.35}, "Zn–Sr": {"least_angstrom": 3.36, "mean_angstrom": 3.64, "film_atoms": 11, "film_atoms_near_the_least": 7, "near_means_within_angstrom": 0.35}}, "in_the_top_angstrom_of_a_cell_of_the_bare_face": "1 O", "area_angstrom2": 123.7, "film_principal_strains": [-0.0298, -0.0298], "angle_as_laid_between_film_shortest_in_plane_bond_and_face_shortest_repeat_degrees": 44.7, "k_mesh": [3, 2, 1], "crystals": ["SrVO₃ is indexed in Pm-3m, with a = 3.818 Å, as DFT relaxed it. It started from the Crystallography Open Database's entry 1512117, which PET-MAD relaxed first.", "CuZn is indexed in Pm-3m, with a = 2.906 Å, as DFT relaxed it. It started from the Crystallography Open Database's entry 9008814, which PET-MAD relaxed first."], "structure_relaxed_by_PET_MAD": {"cell_angstrom": [[-5.399, 7.636, 0.0], [-10.798, -7.636, 0.0], [0.0, 0.0, 29.89]], "elements": ["O", "O", "O", "O", "O", "O", "V", "V", "V", "V", "V", "V", "O", "O", "O", "O", "O", "O", "Sr", "Sr", "Sr", "Sr", "Sr", "Sr", "O", "O", "O", "O", "O", "O", "O", "O", "O", "O", "O", "O", "V", "V", "V", "V", "V", "V", "O", "O", "O", "O", "O", "O", "Sr", "Sr", "Sr", "Sr", "Sr", "Sr", "O", "O", "O", "O", "O", "O", "O", "O", "O", "O", "O", "O", "V", "V", "V", "V", "V", "V", "O", "O", "O", "O", "O", "O", "Sr", "Sr", "Sr", "Sr", "Sr", "Sr", "O", "O", "O", "O", "O", "O", "O", "O", "O", "O", "O", "O", "V", "V", "V", "V", "V", "V", "O", "O", "O", "O", "O", "O", "Sr", "Sr", "Sr", "Sr", "Sr", "Sr", "O", "O", "O", "O", "O", "O", "Zn", "Zn", "Zn", "Zn", "Zn", "Zn", "Zn", "Zn", "Zn", "Zn", "Zn", "Cu", "Cu", "Cu", "Cu", "Cu", "Cu", "Cu", "Cu", "Cu", "Cu", "Cu", "Zn", "Zn", "Zn", "Zn", "Zn", "Zn", "Zn", "Zn", "Zn", "Zn", "Zn", "Cu", "Cu", "Cu", "Cu", "Cu", "Cu", "Cu", "Cu", "Cu", "Cu", "Cu", "Zn", "Zn", "Zn", "Zn", "Zn", "Zn", "Zn", "Zn", "Zn", "Zn", "Zn", "Cu", "Cu", "Cu", "Cu", "Cu", "Cu", "Cu", "Cu", "Cu", "Cu", "Cu", "Zn", "Zn", "Zn", "Zn", "Zn", "Zn", "Zn", "Zn", "Zn", "Zn", "Zn", "Cu", "Cu", "Cu", "Cu", "Cu", "Cu", "Cu", "Cu", "Cu", "Cu", "Cu"], "positions_angstrom": [[-6.688, -1.908, 5.5], [-12.087, -1.908, 5.5], [-12.087, -5.726, 5.5], [-6.688, 1.91, 5.5], [-12.087, 1.91, 5.5], [-6.688, 5.728, 5.5], [-7.924, -1.9, 6.653], [-13.324, -1.9, 6.653], [-2.525, 1.918, 6.653], [-7.924, 1.918, 6.653], [-13.324, 1.918, 6.653], [-7.924, 5.735, 6.653], [-8.222, -3.819, 6.605], [-2.823, 3.816, 6.605], [-2.823, -0.001, 6.605], [-8.222, -0.001, 6.605], [-13.622, -0.001, 6.605], [-8.222, 3.816, 6.605], [-5.414, -3.814, 6.672], [-10.813, -3.814, 6.672], [-0.014, 0.004, 6.672], [-5.414, 0.004, 6.672], [-10.813, 0.004, 6.672], [-5.414, 3.822, 6.672], [-6.87, -1.909, 8.088], [-12.269, -1.909, 8.088], [-1.47, 1.909, 8.088], [-6.87, 1.909, 8.088], [-12.269, 1.909, 8.088], [-6.87, 5.727, 8.088], [-9.58, -1.909, 7.831], [-4.181, 5.727, 7.831], [-4.181, 1.909, 7.831], [-9.58, 1.909, 7.831], [-9.58, -5.727, 7.831], [-4.181, -1.909, 7.831], [-5.418, -1.91, 9.356], [-10.817, -1.91, 9.356], [-10.817, -5.728, 9.356], [-5.418, 1.908, 9.356], [-10.817, 1.908, 9.356], [-5.418, 5.726, 9.356], [-5.41, -3.817, 9.327], [-10.809, -3.817, 9.327], [-0.011, 0.0, 9.327], [-5.41, 0.0, 9.327], [-10.809, 0.0, 9.327], [-5.41, 3.818, 9.327], [-8.165, -3.818, 9.336], [-2.765, 3.818, 9.336], [-2.765, 0.0, 9.336], [-8.165, 0.0, 9.336], [-13.564, 0.0, 9.336], [-8.165, 3.818, 9.336], [-9.449, -1.909, 10.686], [-4.049, 5.727, 10.686], [-4.049, 1.909, 10.686], [-9.449, 1.909, 10.686], [-9.449, -5.727, 10.686], [-4.049, -1.909, 10.686], [-6.749, -1.909, 10.686], [-12.148, -1.909, 10.686], [-1.35, 1.909, 10.686], [-6.749, 1.909, 10.686], [-12.148, 1.909, 10.686], [-6.749, 5.727, 10.686], [-8.126, -1.898, 12.028], [-13.522, -1.913, 12.037], [-2.709, 1.903, 12.045], [-8.125, 1.91, 12.039], [-8.123, -5.736, 12.027], [-2.712, -1.903, 12.037], [-8.098, -3.819, 12.056], [-2.701, 3.816, 12.066], [-2.711, 0.002, 12.055], [-8.106, 0.004, 12.056], [-13.501, -0.006, 12.056], [-8.098, 3.82, 12.066], [-5.447, -3.824, 12.002], [-10.858, -3.826, 12.034], [-0.063, 0.001, 12.046], [-5.451, 0.01, 12.014], [-10.853, -0.009, 12.024], [-5.453, 3.823, 12.029], [-6.863, -1.887, 13.533], [-12.239, -1.92, 13.562], [-1.438, 1.887, 13.548], [-6.86, 1.915, 13.571], [-12.241, 1.881, 13.529], [-6.853, 5.758, 13.556], [-9.538, -1.917, 13.322], [-4.139, 5.734, 13.316], [-4.125, 1.917, 13.346], [-9.534, 1.9, 13.318], [-9.54, -5.731, 13.308], [-4.138, -1.909, 13.304], [-5.309, -1.91, 14.637], [-10.677, -1.916, 14.704], [-10.653, -5.724, 14.719], [-5.302, 1.913, 14.691], [-10.696, 1.908, 14.67], [-5.261, 5.729, 14.716], [-5.495, -3.816, 14.699], [-10.871, -3.841, 14.76], [-0.04, 0.009, 14.786], [-5.47, 0.001, 14.726], [-10.834, -0.008, 14.768], [-5.484, 3.835, 14.746], [-8.1, -3.82, 14.686], [-2.714, 3.791, 14.777], [-2.72, 0.002, 14.839], [-8.118, 0.014, 14.831], [-13.503, -0.014, 14.76], [-8.102, 3.849, 14.8], [-9.39, -1.98, 15.949], [-14.751, -1.945, 15.917], [-4.126, 1.929, 16.022], [-9.426, 1.983, 15.947], [-9.286, -5.704, 15.893], [-4.075, -1.924, 15.927], [-17.248, -1.331, 17.93], [-10.339, 5.637, 17.716], [-9.828, 2.806, 17.715], [-13.743, 2.097, 17.636], [-17.655, 1.425, 17.969], [-21.626, 0.739, 17.852], [-14.237, 4.976, 17.753], [-18.153, 4.213, 18.132], [-16.738, -4.082, 17.957], [-14.753, 7.703, 18.104], [-13.22, -0.636, 18.141], [-14.984, -2.344, 17.869], [-18.897, -3.104, 18.275], [-7.569, 1.778, 18.246], [-11.601, 1.151, 18.232], [-15.47, 0.387, 18.27], [-19.394, -0.282, 18.331], [-12.067, 3.86, 18.139], [-15.962, 3.173, 18.219], [-19.879, 2.476, 17.946], [-12.507, 6.678, 18.231], [-16.477, 5.944, 18.244], [-15.212, -1.044, 20.206], [-19.192, -1.709, 20.317], [-18.68, -4.456, 20.317], [-11.806, 2.532, 20.301], [-15.729, 1.8, 20.282], [-19.673, 1.148, 20.252], [-12.265, 5.227, 20.282], [-16.194, 4.542, 20.284], [-20.152, 3.887, 20.058], [-12.804, 8.027, 20.312], [-11.28, -0.271, 20.278], [-16.965, -2.713, 20.21], [-10.083, 4.211, 19.815], [-9.608, 1.519, 20.1], [-13.528, 0.79, 20.192], [-17.447, 0.039, 20.215], [-21.367, -0.639, 20.044], [-14.006, 3.499, 19.847], [-17.942, 2.819, 20.25], [-21.874, 2.142, 20.147], [-14.473, 6.227, 20.116], [-13.0, -2.041, 20.274], [-17.181, -1.331, 22.335], [-10.309, 5.61, 22.335], [-9.818, 2.834, 22.335], [-13.745, 2.139, 22.335], [-17.671, 1.445, 22.335], [-21.598, 0.751, 22.335], [-14.236, 4.916, 22.335], [-18.162, 4.222, 22.335], [-16.69, -4.108, 22.335], [-14.726, 7.693, 22.335], [-13.254, -0.637, 22.335], [-14.972, -2.373, 22.335], [-18.899, -3.067, 22.335], [-7.609, 1.792, 22.335], [-11.536, 1.098, 22.335], [-15.463, 0.404, 22.335], [-19.389, -0.29, 22.335], [-12.027, 3.875, 22.335], [-15.954, 3.18, 22.335], [-19.88, 2.486, 22.335], [-12.518, 6.651, 22.335], [-16.444, 5.957, 22.335], [-15.217, -0.984, 24.39], [-19.144, -1.678, 24.39], [-18.653, -4.455, 24.39], [-11.781, 2.486, 24.39], [-15.708, 1.792, 24.39], [-19.635, 1.098, 24.39], [-12.272, 5.263, 24.39], [-16.199, 4.569, 24.39], [-20.126, 3.875, 24.39], [-12.763, 8.04, 24.39], [-11.291, -0.29, 24.39], [-16.935, -2.72, 24.39], [-10.063, 4.222, 24.39], [-9.573, 1.445, 24.39], [-13.499, 0.751, 24.39], [-17.426, 0.057, 24.39], [-21.353, -0.637, 24.39], [-13.99, 3.528, 24.39], [-17.917, 2.834, 24.39], [-21.844, 2.139, 24.39], [-14.481, 6.304, 24.39], [-13.008, -2.026, 24.39]]}, "structure_relaxed_by_DFT": {"cell_angstrom": [[-5.399, 7.636, 0.0], [-10.798, -7.636, 0.0], [0.0, 0.0, 29.89]], "elements": ["O", "O", "O", "O", "O", "O", "V", "V", "V", "V", "V", "V", "O", "O", "O", "O", "O", "O", "Sr", "Sr", "Sr", "Sr", "Sr", "Sr", "O", "O", "O", "O", "O", "O", "O", "O", "O", "O", "O", "O", "V", "V", "V", "V", "V", "V", "O", "O", "O", "O", "O", "O", "Sr", "Sr", "Sr", "Sr", "Sr", "Sr", "O", "O", "O", "O", "O", "O", "O", "O", "O", "O", "O", "O", "V", "V", "V", "V", "V", "V", "O", "O", "O", "O", "O", "O", "Sr", "Sr", "Sr", "Sr", "Sr", "Sr", "O", "O", "O", "O", "O", "O", "O", "O", "O", "O", "O", "O", "V", "V", "V", "V", "V", "V", "O", "O", "O", "O", "O", "O", "Sr", "Sr", "Sr", "Sr", "Sr", "Sr", "O", "O", "O", "O", "O", "O", "Zn", "Zn", "Zn", "Zn", "Zn", "Zn", "Zn", "Zn", "Zn", "Zn", "Zn", "Cu", "Cu", "Cu", "Cu", "Cu", "Cu", "Cu", "Cu", "Cu", "Cu", "Cu", "Zn", "Zn", "Zn", "Zn", "Zn", "Zn", "Zn", "Zn", "Zn", "Zn", "Zn", "Cu", "Cu", "Cu", "Cu", "Cu", "Cu", "Cu", "Cu", "Cu", "Cu", "Cu", "Zn", "Zn", "Zn", "Zn", "Zn", "Zn", "Zn", "Zn", "Zn", "Zn", "Zn", "Cu", "Cu", "Cu", "Cu", "Cu", "Cu", "Cu", "Cu", "Cu", "Cu", "Cu", "Zn", "Zn", "Zn", "Zn", "Zn", "Zn", "Zn", "Zn", "Zn", "Zn", "Zn", "Cu", "Cu", "Cu", "Cu", "Cu", "Cu", "Cu", "Cu", "Cu", "Cu", "Cu"], "positions_angstrom": [[-6.688, -1.908, 5.5], [-12.087, -1.908, 5.5], [-12.087, -5.726, 5.5], [-6.688, 1.91, 5.5], [-12.087, 1.91, 5.5], [-6.688, 5.728, 5.5], [-7.924, -1.9, 6.653], [-13.324, -1.9, 6.653], [-2.525, 1.918, 6.653], [-7.924, 1.918, 6.653], [-13.324, 1.918, 6.653], [-7.924, 5.735, 6.653], [-8.222, -3.819, 6.605], [-2.823, 3.816, 6.605], [-2.823, -0.001, 6.605], [-8.222, -0.001, 6.605], [-13.622, -0.001, 6.605], [-8.222, 3.816, 6.605], [-5.414, -3.814, 6.672], [-10.813, -3.814, 6.672], [-0.014, 0.004, 6.672], [-5.414, 0.004, 6.672], [-10.813, 0.004, 6.672], [-5.414, 3.822, 6.672], [-6.87, -1.909, 8.088], [-12.269, -1.909, 8.088], [-1.47, 1.909, 8.088], [-6.87, 1.909, 8.088], [-12.269, 1.909, 8.088], [-6.87, 5.727, 8.088], [-9.58, -1.909, 7.831], [-4.181, 5.727, 7.831], [-4.181, 1.909, 7.831], [-9.58, 1.909, 7.831], [-9.58, -5.727, 7.831], [-4.181, -1.909, 7.831], [-5.418, -1.91, 9.356], [-10.817, -1.91, 9.356], [-10.817, -5.728, 9.356], [-5.418, 1.908, 9.356], [-10.817, 1.908, 9.356], [-5.418, 5.726, 9.356], [-5.41, -3.817, 9.327], [-10.809, -3.817, 9.327], [-0.011, 0.0, 9.327], [-5.41, 0.0, 9.327], [-10.809, 0.0, 9.327], [-5.41, 3.818, 9.327], [-8.165, -3.818, 9.336], [-2.765, 3.818, 9.336], [-2.765, 0.0, 9.336], [-8.165, 0.0, 9.336], [-13.564, 0.0, 9.336], [-8.165, 3.818, 9.336], [-9.449, -1.909, 10.686], [-4.049, 5.727, 10.686], [-4.049, 1.909, 10.686], [-9.449, 1.909, 10.686], [-9.449, -5.727, 10.686], [-4.049, -1.909, 10.686], [-6.749, -1.909, 10.686], [-12.148, -1.909, 10.686], [-1.35, 1.909, 10.686], [-6.749, 1.909, 10.686], [-12.148, 1.909, 10.686], [-6.749, 5.727, 10.686], [-8.117, -1.9, 12.018], [-13.515, -1.91, 12.029], [-2.704, 1.902, 12.032], [-8.116, 1.906, 12.024], [-8.118, -5.737, 12.023], [-2.705, -1.901, 12.026], [-8.093, -3.82, 12.05], [-2.694, 3.814, 12.057], [-2.708, 0.002, 12.038], [-8.106, 0.003, 12.036], [-13.501, -0.007, 12.043], [-8.1, 3.82, 12.054], [-5.435, -3.822, 12.005], [-10.844, -3.83, 12.032], [-0.052, -0.003, 12.049], [-5.444, 0.012, 12.021], [-10.843, -0.008, 12.022], [-5.446, 3.824, 12.035], [-6.867, -1.874, 13.529], [-12.244, -1.91, 13.554], [-1.443, 1.875, 13.546], [-6.858, 1.907, 13.548], [-12.247, 1.876, 13.534], [-6.857, 5.752, 13.534], [-9.548, -1.913, 13.291], [-4.151, 5.729, 13.297], [-4.138, 1.915, 13.318], [-9.544, 1.894, 13.295], [-9.549, -5.742, 13.291], [-4.149, -1.893, 13.288], [-5.297, -1.915, 14.634], [-10.659, -1.918, 14.681], [-10.64, -5.731, 14.718], [-5.283, 1.907, 14.684], [-10.681, 1.899, 14.659], [-5.254, 5.724, 14.713], [-5.484, -3.808, 14.658], [-10.864, -3.84, 14.723], [-0.032, -0.01, 14.775], [-5.453, 0.009, 14.725], [-10.804, -0.008, 14.749], [-5.494, 3.825, 14.732], [-8.078, -3.819, 14.697], [-2.685, 3.792, 14.761], [-2.703, -0.006, 14.831], [-8.097, 0.013, 14.827], [-13.483, -0.019, 14.775], [-8.094, 3.836, 14.777], [-9.383, -1.991, 15.918], [-14.738, -1.968, 15.88], [-4.067, 1.936, 15.964], [-9.425, 2.011, 15.922], [-9.304, -5.708, 15.887], [-4.059, -1.932, 15.908], [-17.271, -1.309, 17.953], [-10.388, 5.609, 17.677], [-9.876, 2.799, 17.72], [-13.772, 2.124, 17.687], [-17.714, 1.431, 18.0], [-21.688, 0.722, 17.827], [-14.283, 4.955, 17.754], [-18.195, 4.2, 18.079], [-16.781, -4.061, 17.951], [-14.777, 7.693, 18.078], [-13.264, -0.634, 18.1], [-15.03, -2.315, 17.809], [-18.948, -3.074, 18.201], [-7.61, 1.788, 18.17], [-11.617, 1.128, 18.172], [-15.51, 0.421, 18.188], [-19.447, -0.308, 18.249], [-12.096, 3.869, 18.113], [-16.008, 3.172, 18.167], [-19.952, 2.457, 17.884], [-12.547, 6.635, 18.178], [-16.521, 5.946, 18.16], [-15.238, -1.041, 20.1], [-19.196, -1.7, 20.241], [-18.688, -4.456, 20.229], [-11.827, 2.52, 20.232], [-15.766, 1.797, 20.206], [-19.688, 1.149, 20.148], [-12.289, 5.236, 20.234], [-16.238, 4.557, 20.205], [-20.175, 3.885, 19.942], [-12.83, 8.025, 20.233], [-11.3, -0.273, 20.208], [-16.978, -2.717, 20.172], [-10.104, 4.226, 19.833], [-9.629, 1.531, 20.034], [-13.557, 0.8, 20.117], [-17.467, 0.039, 20.177], [-21.388, -0.647, 19.982], [-14.038, 3.506, 19.886], [-17.968, 2.831, 20.215], [-21.888, 2.129, 20.087], [-14.497, 6.214, 20.049], [-13.033, -2.031, 20.218], [-17.188, -1.329, 22.263], [-10.317, 5.612, 22.263], [-9.826, 2.836, 22.263], [-13.753, 2.142, 22.263], [-17.679, 1.448, 22.263], [-21.606, 0.754, 22.263], [-14.244, 4.918, 22.263], [-18.17, 4.224, 22.263], [-16.698, -4.106, 22.263], [-14.734, 7.695, 22.263], [-13.262, -0.635, 22.263], [-14.98, -2.37, 22.263], [-18.906, -3.064, 22.263], [-7.617, 1.795, 22.263], [-11.544, 1.1, 22.263], [-15.471, 0.406, 22.263], [-19.397, -0.288, 22.263], [-12.035, 3.877, 22.263], [-15.961, 3.183, 22.263], [-19.888, 2.489, 22.263], [-12.526, 6.654, 22.263], [-16.452, 5.96, 22.263], [-15.225, -0.982, 24.318], [-19.152, -1.676, 24.318], [-18.661, -4.453, 24.318], [-11.789, 2.489, 24.318], [-15.716, 1.795, 24.318], [-19.643, 1.101, 24.318], [-12.28, 5.266, 24.318], [-16.207, 4.571, 24.318], [-20.134, 3.877, 24.318], [-12.771, 8.042, 24.318], [-11.298, -0.288, 24.318], [-16.943, -2.717, 24.318], [-10.071, 4.224, 24.318], [-9.58, 1.448, 24.318], [-13.507, 0.753, 24.318], [-17.434, 0.059, 24.318], [-21.361, -0.635, 24.318], [-13.998, 3.53, 24.318], [-17.925, 2.836, 24.318], [-21.852, 2.142, 24.318], [-14.489, 6.307, 24.318], [-13.016, -2.023, 24.318]]}, "notes_on_the_results": {"known_limit": "The work to part is the strained film's, while the metal's surface energy is the unstrained one. The contact angle, the cap on the work of adhesion and any interface energy therefore mix the two, and may be biased where the strain changes the film's area by over 5%, as it does in this cell. The size of that bias wasn't calculated. There is no Hubbard U, and no spin unless the metal is a magnet, so the oxide's metal ions at the cut face may be poorly described. "}, "run_times": ["search of a film's placings with PET-MAD (208 atoms): 158 s on 16 vCPUs (AMD EPYC).", "r²SCAN+rVV10 relaxation of a slab, 5 runs (88 to 208 atoms): 53 to 660 s each on 16 vCPUs (AMD EPYC, Intel Xeon)."]}